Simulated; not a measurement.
{"formula": "Sr4PtIn", "space_group": "C2/c", "property": "relaxed structure and formation energy", "method": {"name": "r²SCAN", "program": "our DFT code", "known_error": "On alloys and other crystals with few anions or none in our tests, it missed measured formation enthalpies by 0.05 eV per atom and volumes by 1.5% on average. Its competing phases and elements may have used any of our builds. Put on one zero, their energies agreed within 0.13 meV per atom in nine of ten, but about one magnetic run in fifty ended in another state."}, "notes": ["A learned potential took the relaxation's first steps, and DFT finished it. No distortion of lower symmetry was looked for, except any that an order of spins or orbitals brings, so the crystal may be unstable against one.", "The values with spin–orbit coupling rest on a further run, with no atom moved. All the others leave it out. In our tests on six compounds, our DFT code and VASP differed by 0.01 eV per atom on average in the coupling's effect on the formation energy.", "The hull is built from a list of measured and predicted phases of these elements, in the same method. Most of those were relaxed by a learned potential and then loosely by DFT, which in a few left the potential's cell as it was.", "In our tests the cohesive energies of 22 transition metals missed by 0.4 eV per atom on average, and a compound carries its elements' errors in proportion.", "The states at the Fermi level are averaged over about 0.1 eV.", "A label such as Sr1 counts that element's sites, in the structure's order.", "The formation energy is relative to fcc Sr (ferromagnetic in r²SCAN, unlike the real metal; the moments lower that metal by about 8 meV per Sr atom), fcc Pt and tetragonal In.", "Our list of phases has no other structure of this formula, so none was compared."], "structure": {"cell": {"a": 9.284, "b": 14.068, "c": 7.102, "beta": 105.44}, "sites": [["Sr", "8f", 0.1066, 0.1641, 0.035], ["Sr", "8f", 0.2088, 0.4255, 0.4179], ["Pt", "4e", 0, 0.0022, 0.25], ["In", "4e", 0, 0.6363, 0.25]], "relaxed_in": "r²SCAN", "before_relaxation": {"source": "a calculated one from the Alexandria database", "space_group": "C2/c", "cell": {"a": 9.406, "b": 14.184, "c": 7.008, "beta": 106.35}, "sites": [["Sr", "8f", 0.1074, 0.1661, 0.0402], ["Sr", "8f", 0.2118, 0.425, 0.4062], ["Pt", "4e", 0, 0.0011, 0.25], ["In", "4e", 0, 0.6333, 0.25]]}}, "values": {"formation_energy_eV_per_atom": -0.52, "energy_above_hull_meV_per_atom": 70, "cohesive_energy_eV_per_atom": 3.06, "band_gap_eV": 0.0, "states_at_fermi_level_per_eV_per_atom": 0.68, "unenhanced_sommerfeld_coefficient_mJ_per_K2_per_mol_of_atoms": 1.61, "density_g_per_cm3": 4.91, "volume_Å3_per_atom": 37.25, "magnetic_order": "none", "formation_energy_with_spin_orbit_eV_per_atom": -0.502, "band_gap_with_spin_orbit_eV": 0.0, "states_at_fermi_level_with_spin_orbit_per_eV_per_atom": 0.69, "dimensions_of_bonding": 3, "is_polar": false, "nearest_neighbours_Å": {"Sr–Pt": 3.05, "Sr–In": 3.45}, "neighbours": {"Sr1": "2 Pt at 3.05 and 3.08 Å (71° apart), 2 In at 3.45 and 3.59 Å and 6 Sr at 3.73 to 4.06 Å", "Sr2": "2 Pt at 3.24 and 3.41 Å, 2 In at 3.54 and 3.57 Å and 7 Sr at 3.74 to 4.22 Å", "Pt": "8 Sr at 3.05 to 3.41 Å and 2 Pt at 3.55 Å", "In": "8 Sr at 3.45 to 3.59 Å"}, "lowest_mixture_of_other_formulas": [{"formula": "Sr5Pt2In", "space_group": "I4/mcm", "share_of_atoms": 0.581, "formation_energy_eV_per_atom": -0.709, "structure_is_by_analogy": true}, {"formula": "Sr28In11", "space_group": "Imm2", "share_of_atoms": 0.333, "formation_energy_eV_per_atom": -0.388, "structure_is_from": "the Materials Project"}, {"formula": "Sr3Pt", "space_group": "P6_322", "share_of_atoms": 0.086, "formation_energy_eV_per_atom": -0.571, "structure_is_from": "OQMD"}], "energy_above_that_mixture_meV_per_atom": 70}, "notes_on_the_results": {"notes": ["No lower state came from starting with parallel or opposed spins. The relaxation ended with a net 0.32 μB in its cell of 12 atoms, which counts as only a trace, so the final run had no spin."]}, "run_times": {"relaxation_and_ground_state": ["The learned potential PET-MAD, first guess at the structure, which DFT may not use (12 atoms): 13 s on 4 vCPUs (AMD EPYC).", "Our DFT code, r²SCAN single point, 2 runs (12 atoms): 50 s (80 k-points, light settings) and 68 s (24 k-points, spin-polarised) on 4 vCPUs (Intel Xeon).", "Our DFT code, r²SCAN single point, 7 runs (12 atoms, 80 k-points, spin-polarised, light settings): 20 to 60 s each on 16 vCPUs (Intel Xeon), summing to 4.3 min.", "Our DFT code, r²SCAN relaxation, 2 runs (12 atoms): 37 s (216 k-points, 3 steps) and 1.7 min (96 k-points, spin-polarised, 6 steps) on 16 vCPUs (Intel Xeon).", "Our DFT code, r²SCAN single point with band energies (12 atoms, 120 k-points, bands at 159 k-points): 33 s on 16 vCPUs (Intel Xeon).", "Our DFT code, r²SCAN single point with density of states (12 atoms, 48 k-points, 384-point k-mesh for the density of states): 23 s on 16 vCPUs (Intel Xeon).", "Our DFT code, r²SCAN+SOC single point with density of states (12 atoms, 48 k-points, 384-point k-mesh for the density of states): 95 s on 16 vCPUs (Intel Xeon).", "Together these used 2.6 vCPU-hours."]}}